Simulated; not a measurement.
{"formula": "Ba4BiSbO", "space_group": "I4mm", "property": "Pockels effect", "method": {"name": "r²SCAN perturbation theory for χ⁽²⁾, the Raman tensors and the Born charges, and r²SCAN+rVV10 finite displacements for the vibrations at Γ, in a clamped cell at 0 K and at low optical frequency", "program": "The DFT code, with our own scripts for combining those by Veithen, Gonze and Ghosez's formula", "known_error": "In our tests on three crystals whose gaps in r²SCAN are under 1.5 eV, CdSe's r was 0.9 times the measured one, GaAs's 1.4 times, and CuCl's had the wrong sign."}, "notes": ["r is in Voigt's notation, with x, y and z along a, b and c. Symmetry gives the entries that aren't listed, and all change sign in the inverted crystal.", "Each largest value is over all polarisations of the light and directions of the field. The field's sense, which isn't given, is the one that makes r positive, and its parts' signs follow that.", "A field E changes the refractive index n by −n³rE/2.", "If spin–orbit coupling, which this response leaves out, makes the real gap narrower than r²SCAN's is without it, the electrons' response is probably larger, and if it closes or inverts the gap these values don't hold.", "Where a cation has a lone pair, as Pb, Bi and Sn can, r²SCAN can greatly overstate the polar distortion, as it did in PbTiO₃ and Sn₂P₂S₆.", "The tests that give the known error had no compound of Bi.", "The remaining notes are on the crystal's structure and ground state.", "The ground state's two gaps alone don't show whether spin–orbit coupling has inverted the bands.", "Without spin–orbit coupling, the gap in r²SCAN+rVV10 of a compound of Pb, Bi or Po can be far wider than the real one, as it is in PbTe and Bi₂Te₃.", "With spin–orbit coupling a gap in r²SCAN+rVV10 is usually too narrow, unless the bands are inverted, so it needn't be nearer the real one than the gap without."], "structure": {"cell": {"a": 5.237, "c": 18.701}, "sites": [["Ba", "2a", 0, 0, 0], ["Ba", "2a", 0, 0, 0.3462], ["Ba", "4b", 0, 0.5, 0.1625], ["Bi", "2a", 0, 0, 0.8028], ["Sb", "2a", 0, 0, 0.5291], ["O", "2a", 0, 0, 0.1426]], "relaxed_in": "r²SCAN+rVV10", "starting_structure": "a calculated one, made by putting other elements into a structure from the Materials Project or the Crystallography Open Database and relaxing it with the learned potential PET-OMat"}, "values": {"largest_r_pm_per_V": 5.06, "largest_n3r_pm_per_V": 115, "largest_n3r_over_the_permittivity_along_the_field_pm_per_V": 6.67, "of_the_largest_r": {"light_polarised": "along c", "field": "along c", "electrons_part_pm_per_V": 3.07, "ions_part_pm_per_V": 2.0, "clamped_permittivity_along_the_field": 17.2, "vibrations_that_give_most": [{"frequency_cm-1": 229, "part_pm_per_V": 1.15, "kinetic_energy": "91% on O"}, {"frequency_cm-1": 114, "part_pm_per_V": 0.63, "kinetic_energy": "57% on Sb and 40% on Ba"}, {"frequency_cm-1": 81, "part_pm_per_V": -0.36, "kinetic_energy": "53% on Ba and 44% on Bi"}]}, "r_pm_per_V": {"r33": -5.06, "r51": 3.93, "r13": 2.94}, "electrons_parts_pm_per_V": {"r33": -3.07, "r51": 0.91, "r13": 0.86}, "ions_parts_pm_per_V": {"r33": -2.0, "r51": 3.02, "r13": 2.08}, "refractive_indices_for_light_polarised": {"across c": 2.923, "along c": 2.829}}, "ground_state": {"method": "r²SCAN+rVV10", "program": "dft", "energy_above_hull_meV_per_atom": 0, "magnetic_order": "none"}, "notes_on_the_results": {"notes": ["The electrons' response keeps r²SCAN's own gap, which is about 1.0 eV on its k-mesh, though a mesh can miss the band edges. The cell is clamped, as above its acoustic resonances, so the part that a piezoelectric strain adds is left out.", "The product n³r is largest for about the same light and field as r.", "The ratio of n³r to the clamped permittivity along the field is largest for about the same light and field as r."]}, "run_times": {"this_property": ["r²SCAN DFPT Raman tensors and χ⁽²⁾ with their ground state (7 atoms, 5×5×5 k-mesh, 10×10×10 k-mesh for the density and further k-points of its own for the field's response): 6.4 min on 16 vCPUs (AMD EPYC).", "r²SCAN+rVV10 finite-difference Γ-point phonons with their ground state (7 atoms, 100 k-points): 6.9 min on 4 vCPUs (Intel Xeon Platinum 8259CL).", "r²SCAN DFPT permittivity and Born charges with their ground state (7 atoms, 100 k-points, 600-point k-mesh for the density and further k-points of its own for the field's response): 1.8 min on 4 vCPUs (Intel Xeon 6975P-C).", "Together these used 2.3 vCPU-hours."]}}